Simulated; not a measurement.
{"series": "H in the O vacancy → the vacancy + H on a nearby anion, in a cell of charge +1, at the vacancy that O216 leaves in a stack of amorphous Al₂O₃ on amorphous InGa₃Zn₂O₈, and in stacks made from the same glass, by the channel's share of In among In and Ga", "what_changes": "the channel's share of In among In and Ga, and with it the glass's own bonds and built-in field, as it rearranged when its cations were replaced. So a change between members is partly an accident of this small cell, and needn't have the sign of the mean over a film", "about": "These values are gathered from the members' own records, and the series may have further members that aren't given here. A pair of members is compared in the methods that have both. The methods disagree on it if two put it in opposite orders, each by more than any stated margin, and it's otherwise too close to tell if one is within that margin. Signs are counted likewise. A percentage is null where the mean size is within the margin. Agreement between methods doesn't show that they're right.", "quantities": [{"quantity": "the barrier from the start, in eV", "methods_and_checks": ["Plane-wave PAW DFT, with waves that fade out about a cutoff of 510 eV and end at 561, the one k-point (¼, ¼, ¼) and 0.01 eV of Gaussian smearing. A learned potential proposed each route, and r²SCAN and HSE06 each relaxed its ends and its elastic band, unless a member's note says otherwise. The other hybrids are single points on HSE06's path, and the other functionals on r²SCAN's. Each member has its own lowest route, so the partner atoms can differ, as well as what the series changes. A route has a start and an end. Each is this route's own local minimum, with the reactants or the products side by side, and their lowest form can lie well under it. Against 10 measured activation energies of H₂'s reaction with dangling bonds and of the H's loss, with zero-point terms, HSE06 was 0.35 eV off on average (16% of their size). That missed our marks, but beat predicting no change between like cases. The others' mean misses were: HISS 0.36 eV (17%), r²SCAN 0.39 eV (18%). At the Si and Ge of a channel, its barriers counted from H₂ in the gas were on average 0.33 eV too low (21%), and its energies to free an H atom 0.48 eV too high (18%). Some of the measured barriers count from H₂ dissolved in the oxide, which could move that first error by 0.1 eV (6%) either way. Those are all in Si, SiGe, SiC or SiO₂, and no other material's, passivant's or step's energy was checked."], "members": [{"member": "25%: a vacancy of O, with amorphous InGa₃Zn₂O₈", "note": "The two paths differ in whether Ga8–O130 changes, so some of the functionals' spread may come from that.", "HSE06": 1.67, "HISS": 1.98, "r²SCAN": 1.66}, {"member": "50%: a vacancy of O, with amorphous InGaZnO₄", "note": "In r²SCAN another route's end, with the products placed otherwise, lies 0.21 eV under this one's, so the barrier from there is that much higher. The two paths differ in whether Zn47–O268 changes, so some of the functionals' spread may come from that.", "HSE06": 1.69, "HISS": 2.02, "r²SCAN": 1.61}, {"member": "75%: a vacancy of O, with amorphous In₃GaZn₂O₈", "note": "The two paths differ in whether In31–O218 changes, so some of the functionals' spread may come from that.", "HSE06": 1.71, "HISS": 1.91, "r²SCAN": 1.75}], "agreement": {"margin": 0.05, "all methods": {"on_each_member's_sign": {"agree": 3, "disagree": 0}, "on_each_pair's_order": {"agree": 0, "disagree": 2, "too_close_to_tell": 1}}, "HISS against HSE06": {"on_each_member's_sign": {"agree": 3, "disagree": 0}, "on_each_pair's_order": {"agree": 0, "disagree": 0, "too_close_to_tell": 3}, "mean_difference": 0.28, "mean_absolute_difference_as_percent_of_the_mean_size": 16.6, "mean_absolute_difference_in_changes_between_members_as_percent_of_their_mean_size": null}, "r²SCAN against HSE06": {"on_each_member's_sign": {"agree": 3, "disagree": 0}, "on_each_pair's_order": {"agree": 0, "disagree": 0, "too_close_to_tell": 3}, "mean_difference": -0.0167, "mean_absolute_difference_as_percent_of_the_mean_size": 2.6, "mean_absolute_difference_in_changes_between_members_as_percent_of_their_mean_size": null}}}, {"quantity": "the reverse barrier, in eV", "methods_and_checks": ["Plane-wave PAW DFT, with waves that fade out about a cutoff of 510 eV and end at 561, the one k-point (¼, ¼, ¼) and 0.01 eV of Gaussian smearing. A learned potential proposed each route, and r²SCAN and HSE06 each relaxed its ends and its elastic band, unless a member's note says otherwise. The other hybrids are single points on HSE06's path, and the other functionals on r²SCAN's. Each member has its own lowest route, so the partner atoms can differ, as well as what the series changes. A route has a start and an end. Each is this route's own local minimum, with the reactants or the products side by side, and their lowest form can lie well under it. Against 10 measured activation energies of H₂'s reaction with dangling bonds and of the H's loss, with zero-point terms, HSE06 was 0.35 eV off on average (16% of their size). That missed our marks, but beat predicting no change between like cases. The others' mean misses were: HISS 0.36 eV (17%), r²SCAN 0.39 eV (18%). At the Si and Ge of a channel, its barriers counted from H₂ in the gas were on average 0.33 eV too low (21%), and its energies to free an H atom 0.48 eV too high (18%). Some of the measured barriers count from H₂ dissolved in the oxide, which could move that first error by 0.1 eV (6%) either way. Those are all in Si, SiGe, SiC or SiO₂, and no other material's, passivant's or step's energy was checked."], "members": [{"member": "25%: a vacancy of O, with amorphous InGa₃Zn₂O₈", "note": "The two paths differ in whether Ga8–O130 changes, so some of the functionals' spread may come from that.", "HSE06": 1.87, "HISS": 2.1, "r²SCAN": 1.75}, {"member": "50%: a vacancy of O, with amorphous InGaZnO₄", "note": "In r²SCAN another route's end, with the products placed otherwise, lies 0.21 eV under this one's, so the barrier from there is that much higher. The two paths differ in whether Zn47–O268 changes, so some of the functionals' spread may come from that.", "HSE06": 1.24, "HISS": 1.34, "r²SCAN": 1.14}, {"member": "75%: a vacancy of O, with amorphous In₃GaZn₂O₈", "note": "The two paths differ in whether In31–O218 changes, so some of the functionals' spread may come from that.", "HSE06": 1.61, "HISS": 1.79, "r²SCAN": 1.51}], "agreement": {"margin": 0.05, "all methods": {"on_each_member's_sign": {"agree": 3, "disagree": 0}, "on_each_pair's_order": {"agree": 3, "disagree": 0}}, "HISS against HSE06": {"on_each_member's_sign": {"agree": 3, "disagree": 0}, "on_each_pair's_order": {"agree": 3, "disagree": 0}, "mean_difference": 0.17, "mean_absolute_difference_as_percent_of_the_mean_size": 10.8, "mean_absolute_difference_in_changes_between_members_as_percent_of_their_mean_size": 20.6}, "r²SCAN against HSE06": {"on_each_member's_sign": {"agree": 3, "disagree": 0}, "on_each_pair's_order": {"agree": 3, "disagree": 0}, "mean_difference": -0.107, "mean_absolute_difference_as_percent_of_the_mean_size": 6.8, "mean_absolute_difference_in_changes_between_members_as_percent_of_their_mean_size": 3.2}}}, {"quantity": "the reaction energy, in eV", "methods_and_checks": ["Plane-wave PAW DFT, with waves that fade out about a cutoff of 510 eV and end at 561, the one k-point (¼, ¼, ¼) and 0.01 eV of Gaussian smearing. A learned potential proposed each route, and r²SCAN and HSE06 each relaxed its ends and its elastic band, unless a member's note says otherwise. The other hybrids are single points on HSE06's path, and the other functionals on r²SCAN's. Each member has its own lowest route, so the partner atoms can differ, as well as what the series changes. A route has a start and an end. Each is this route's own local minimum, with the reactants or the products side by side, and their lowest form can lie well under it. Against 10 measured activation energies of H₂'s reaction with dangling bonds and of the H's loss, with zero-point terms, HSE06 was 0.35 eV off on average (16% of their size). That missed our marks, but beat predicting no change between like cases. The others' mean misses were: HISS 0.36 eV (17%), r²SCAN 0.39 eV (18%). At the Si and Ge of a channel, its barriers counted from H₂ in the gas were on average 0.33 eV too low (21%), and its energies to free an H atom 0.48 eV too high (18%). Some of the measured barriers count from H₂ dissolved in the oxide, which could move that first error by 0.1 eV (6%) either way. Those are all in Si, SiGe, SiC or SiO₂, and no other material's, passivant's or step's energy was checked."], "members": [{"member": "25%: a vacancy of O, with amorphous InGa₃Zn₂O₈", "note": "The two paths differ in whether Ga8–O130 changes, so some of the functionals' spread may come from that.", "HSE06": -0.19, "HISS": -0.12, "r²SCAN": -0.09}, {"member": "50%: a vacancy of O, with amorphous InGaZnO₄", "note": "In r²SCAN another route's end, with the products placed otherwise, lies 0.21 eV under this one's, so the barrier from there is that much higher. The two paths differ in whether Zn47–O268 changes, so some of the functionals' spread may come from that.", "HSE06": 0.45, "HISS": 0.68, "r²SCAN": 0.46}, {"member": "75%: a vacancy of O, with amorphous In₃GaZn₂O₈", "note": "The two paths differ in whether In31–O218 changes, so some of the functionals' spread may come from that.", "HSE06": 0.1, "HISS": 0.11, "r²SCAN": 0.25}], "agreement": {"margin": 0.05, "all methods": {"on_each_member's_sign": {"agree": 3, "disagree": 0}, "on_each_pair's_order": {"agree": 3, "disagree": 0}}, "HISS against HSE06": {"on_each_member's_sign": {"agree": 3, "disagree": 0}, "on_each_pair's_order": {"agree": 3, "disagree": 0}, "mean_difference": 0.103, "mean_absolute_difference_as_percent_of_the_mean_size": 41.9, "mean_absolute_difference_in_changes_between_members_as_percent_of_their_mean_size": 34.4}, "r²SCAN against HSE06": {"on_each_member's_sign": {"agree": 3, "disagree": 0}, "on_each_pair's_order": {"agree": 3, "disagree": 0}, "mean_difference": 0.0867, "mean_absolute_difference_as_percent_of_the_mean_size": 35.1, "mean_absolute_difference_in_changes_between_members_as_percent_of_their_mean_size": 21.9}}}]}